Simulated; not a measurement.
{"formula": "Na2MnGe2Se6", "space_group": "I4/mcm", "property": "relaxed structure and ground state", "method": {"name": "r²SCANh", "program": "dft", "in_general": "The crystal is relaxed with density functional theory in a plane-wave PAW code, using r²SCANh, a hybrid of r²SCAN with a tenth of exact exchange, with spin. DFT starts from a learned potential's guess (PET-MAD or PET-OMat) where that lies near the starting structure, and from the starting structure too where the guess goes far. A few collinear magnetic orders are tried wherever a moment survives, and the relaxation keeps the starting symmetry unless such an order lowers it. All this is at 0 K, for perfectly ordered crystals, without zero-point energy, spin–orbit coupling, a Hubbard U or long-range dispersion forces. Here r²SCAN relaxes each crystal first and searches its magnetic orders. r²SCANh then relaxes it again on a coarser k-mesh, and its energy is corrected to the usual mesh by the change that r²SCAN shows between the two. That leaves an error of about 2 meV per atom in an insulator, and up to 20 in a metal. Where both functionals give a crystal no moments and a gap of over 0.15 eV, and r²SCAN shows that the coarser mesh displaces its structure, that is corrected in the same way."}, "caution": "Some of these results are doubtful; see the notes after them.", "values": {"volume_Å3_per_atom": 27.61, "density_g_per_cm3": 3.94, "formation_energy_eV_per_atom": -0.802, "band_gap_eV": 2.48, "magnetic_order": "antiferromagnetic", "net_spin_moment_μB_per_formula_unit": 0.0, "largest_atomic_spin_moment_μB": 4.39}, "structure": {"cell": {"a": 7.982, "c": 19.065}, "sites": [["Na", "8f", 0, 0, 0.1203], ["Mn", "4b", 0, 0.5, 0.25], ["Ge", "8g", 0, 0.5, 0.0839], ["Se", "8h", 0.158, 0.658, 0], ["Se", "16l", 0.166, 0.666, 0.3424]], "relaxed_in": "r²SCANh", "starting_structure": "a measured one from the Crystallography Open Database", "before_relaxation": {"space_group": "I4/mcm", "cell": {"a": 7.772, "c": 19.077}, "sites": [["Na", "8f", 0, 0, 0.113], ["Mn", "4b", 0, 0.5, 0.25], ["Ge", "8g", 0, 0.5, 0.0842], ["Se", "8h", 0.1624, 0.6624, 0], ["Se", "16l", 0.1705, 0.6705, 0.3423]]}}, "measured": ["Measured at 153 K: a = 7.772 Å and c = 19.077 Å (Zhou et al., Journal of Materials Chemistry C, 2016; COD 7235124). The relaxed volume is 5.4% larger. In the measured cell, the relaxed fractional coordinates put every atom within 0.14 Å of its measured place."], "notes_on_the_results": {"notes": ["Relaxed Na₂MnGe₂Se₆: space group I4/mcm, 22 atoms in the primitive cell, 27.61 Å³ per atom, 3.94 g/cm³", "Neighbours: Na has 4 Se at 3.06 Å [NaSe₄, all to one side, with angles of 87 and 153°]. Mn has 4 Se at 2.57 Å [MnSe₄ tetrahedron, angles 94 to 118°]. Ge has 4 Se (2 at 2.34 and 2 at 2.40 Å) [GeSe₄ tetrahedron, angles 96 to 114°]. Se1 has 2 Ge at 2.40 Å (84° apart). Se2 has 1 Ge at 2.34 Å, 1 Mn at 2.57 Å (Ge–Se–Mn 80°) and 2 Na at 3.06 Å. The shortest Mn–Ge distance is 3.17 Å and Ge–Ge 3.20 Å.", "DFT ends in this structure both from the starting structure and from a learned potential's guess. Those two relaxations were in r²SCAN, from whose result r²SCANh went on.", "Formation energy: −0.802 eV per atom, from bcc Na (space group Im-3m), antiferromagnetic δ-Mn (space group Im-3m, not its usual form), Ge (space group Fd-3m) and trigonal Se (space group P3_121).", "Magnetism: antiferromagnetic, with no net moment. Spins are opposed in all of the Mn–Mn pairs at 5.64 Å and in none at 7.98 Å. The spins form alternating (100) layers, 4.0 Å apart. The moments within atomic spheres, whose radii are about 0.4 of each atom's shortest bond and so grow with it, are Mn ±4.39 μB. r²SCAN searched the magnetic orders from seven collinear starts, and its best with opposed spins was then relaxed in r²SCANh, as were parallel spins. In r²SCANh it lies 1.4 meV per Mn below them. The hybrid's coarser k-mesh shifts r²SCAN's own difference between the two by 4 meV per Mn, and may shift the hybrid's by much of that. So that difference isn't given as the energy between orders. In r²SCAN itself, the best order with opposed spins lies 6.7 meV per Mn below parallel spins.", "r²SCAN had relaxed the crystal to 26.91 Å³ per atom.", "Band gap (r²SCANh): 2.48 eV on the run's own k-mesh. The search for edges between its points didn't find this state of the orbitals again, so the gap may be smaller."], "on_the_method": {"caveats": ["The search for edges between its points didn't find this state of the orbitals again, so the gap may be smaller."]}}, "run_times": {"this_calculation": ["r²SCAN single point, 8 runs (spin-polarised): from 11 s (22 atoms, 4 k-points) to 46 s (22 atoms, 32 k-points, light settings) on 4 vCPUs, summing to 4.3 min.", "r²SCAN single point, 10 runs (spin-polarised): from 12 s (44 atoms, 8 k-points, light settings) to 35 s (44 atoms, 32 k-points) on 16 vCPUs, summing to 3.7 min.", "r²SCAN relaxation, 2 runs (22 atoms, spin-polarised): 23 s (16 k-points, 6 steps) and 23 s (9 k-points, 5 steps) on 16 vCPUs (Intel Xeon).", "r²SCANh single point (44 atoms, 2 k-points, spin-polarised): 24 s on 32 vCPUs (AMD EPYC).", "r²SCANh single point (22 atoms, 4 k-points, spin-polarised): 23 s on 16 vCPUs (AMD EPYC).", "PBEsol+U single point, 2 runs (spin-polarised): 21 s (22 atoms, 9 k-points) and 42 s (44 atoms, 4 k-points) on 4 vCPUs (Intel Xeon).", "r²SCANh single point (44 atoms, 2 k-points, spin-polarised): 4.0 min on 32 vCPUs (AMD EPYC).", "r²SCANh single point (22 atoms, 4 k-points, spin-polarised): 2.5 min on 16 vCPUs (AMD EPYC).", "r²SCANh relaxation (44 atoms, 2 k-points, spin-polarised, 6 steps): 92 s on 32 vCPUs (Intel Xeon).", "r²SCANh relaxation (22 atoms, 4 k-points, spin-polarised, 6 steps): 2.2 min on 16 vCPUs (Intel Xeon).", "r²SCAN single point with band energies, 3 runs (44 atoms, 32 k-points, spin-polarised): from 96 s (bands at 16 k-points) to 2.2 min (bands at 14 k-points) on 16 vCPUs, summing to 5.7 min.", "r²SCANh single point with band energies (44 atoms, 9 k-points, bands at 2 k-points, spin-polarised): 88 s on 32 vCPUs (AMD EPYC).", "Together these used 8.4 vCPU-hours."]}}